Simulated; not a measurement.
{"fragment": "CHCHC", "formula": "C3H2", "covered_by": "Si*, 19 in the cell, or 16.2 a nm²", "face": "CoSi(100)", "about": "Part of a network of reactions for the thermal atomic layer deposition of CoSi on itself. The slab was cut from the crystal at rev-vdW-DF2's lattice (a = 4.419 Å), and is 7.5 Å thick, with its lowest 50% of atoms held and Co and Si outermost. In rev-vdW-DF2 it had the lowest surface energy, by only 1 to 3%, of 29 endings of 6 low-index faces that aren't polar, each in its smallest cell, at chemical potentials midway between those of the film's equilibria with its two neighbouring solids. In rev-vdW-DF2's tests of this slab with Cl, CO and an adatom, a finer k-mesh than the energies' moved an energy of adsorption by up to 0.008 eV (0.5%), a wider cell (where the site was the same) by 0.005 eV (0.3%), and more held layers by 0.01 eV (0.7%), where the percentages are of those energies' mean size. The clean slab has no moment in rev-vdW-DF2, but r²SCAN+rVV10 has a magnetic state that is 20 meV an atom lower, which isn't used.", "method": "Plane-wave PAW DFT in our DFT code. rev-vdW-DF2 made the structures and vibrations, from starts that learned potentials proposed, and r²SCAN+rVV10, optB88-vdW and RPBE are single points on those structures. optB88-vdW is close kin to rev-vdW-DF2, so their agreement shows little. RPBE has no dispersion, so it binds large fragments too weakly, to the slab and to each other. A star marks what is adsorbed. Energies are electronic, with no zero-point energy unless they say so. PET-MAD ran with D3 dispersion. The slab is Co48Si48, with its lowest 48 atoms held, in a cell of 1.17 nm² by 27.5 Å, with a dipole correction. Its k-mesh is 2×2 shifted for structures and 3×3 for energies, which are extrapolated from a Gaussian smearing of 0.2 eV. Each energy had a search for lower electronic states. rev-vdW-DF2's also tested for a magnet, and the other methods have spin only where it found one. In a bond or a structure the slab's atoms are marked (s) and the layer's (l), and z is from the slab's highest atom under the layer alone. Atoms count as bonded within 1.22 times the sum of their covalent radii plus 0.1 Å, and hollows of different stacking aren't told apart. Wavenumbers are with the slab held still, so by the reduced mass the stretch of a bond to one of its atoms is too low, by up to about half where that atom is much the lighter. The layer is held still too, so the stretch of a heavy atom's bond to one of its light atoms can be several times too low. The layer serves as the surface. Its atoms stay near their places in the lowest arrangement found in which all touch the slab, and none of the slab's moves by over about 1.8 Å. Each energy is taken against that layer alone. Whatever the equation names is added to the whole layer. Whether such a layer would form, or last at a process's temperature, isn't tested here.", "the_layer_alone_in_rev-vdW-DF2": {"copies_by_their_bonds": {"Si to 1 Co and 1 Si": 6, "Si to 2 Co and 2 Si": 3, "Si to 1 Co": 3, "Si to 1 Si": 3, "Si to 2 Co and 3 Si": 2, "Si to 1 Co and 2 Si": 1, "Si to 2 Co and 1 Si": 1}, "contacts_of_bonding_length_between_copies": {"Si–Si": 30}}, "known_errors": ["Against 9 binding energies of H, O and small molecules on Ru, Rh and Ir, derived from measurements, the mean absolute error was 0.33 eV (29% of the mean size) in rev-vdW-DF2, 0.49 (43%) in r²SCAN+rVV10, 0.33 (29%) in optB88-vdW and 0.29 (25%) in RPBE. In rev-vdW-DF2, all of them were too strong. RPBE's error is mostly that of NH₃ and two alkanes, which it binds too weakly or not at all. In rev-vdW-DF2, 7 differences between them of over 0.2 eV (0.61 on average) were 25% off, and 100% had the right sign. So rev-vdW-DF2 missed our pass mark (0.2 eV and 25%, with differences under 50% off and 85% right in sign). Trends between faces are barely tested. No measured case had a halogen, a precursor or a large ligand, or was on Mo or a compound.", "That check is of clean faces. Among spectators only two values were checked, water's binding among O on Ru and CO's barrier to burning among O on Rh (with 0.44 of a layer, against the measured 0.5), and the mean absolute error was 0.18 eV (20% of the mean size) in rev-vdW-DF2, 0.33 (37%) in r²SCAN+rVV10, 0.18 (21%) in optB88-vdW and 0.27 (30%) in RPBE. These are too few for a pass.", "A lower arrangement may exist. A fragment that is no step's reactant has seldom had such a start.", "Of 161 random states and tops on covered faces, a search twice as long from another seed found one lower by over 0.1 eV for 29 (18%), by 1.12 eV at most, and only a higher one for 25. It found one for 1 of the 2 that had none.", "In 14 random cases with no spin in the narrower cells, VASP's r²SCAN+rVV10 gave the saddles' heights over their two ends within 0.008 eV of this program's on average (1.0% of their mean size), and 0.04 eV at worst."], "search": "The learned potential PET-MAD relaxed 112 starts, and then 64 changes to the lowest. Another learned potential relaxed the lowest again, with more starts. DFT relaxed 5 of the proposed structures.", "reaction": "3 CH4(g) → CHCHC* + 5 H2(g)", "its_energy_eV": {"covered": {"r²SCAN+rVV10": 3.15, "optB88-vdW": 2.74, "RPBE": 3.76, "signs": "agree"}, "clean": {"rev-vdW-DF2": 3.7, "r²SCAN+rVV10": 4.02, "optB88-vdW": 3.77, "RPBE": 4.7}}, "rise_from_the_clean_face_eV": {"rev-vdW-DF2": -0.86, "r²SCAN+rVV10": -0.87, "optB88-vdW": -1.03, "RPBE": -0.94, "range": "0.17 eV, 18% of their mean size (0.17 eV without RPBE)", "signs": "agree"}, "in_rev-vdW-DF2": {"bonded": "C to 2 Si (×2)", "bonded_on_the_clean_face": "C to 2 Co and 2 Si; C to 1 Co; C to 1 Co and 1 Si", "bonds_to_the_slab_Å": {"C1–Si(l)": [1.86, 1.88], "C4–Si(l)": [1.89, 2.01]}, "own_bonds_Å": {"C1–C2": 1.37, "C2–H3": 1.1, "C2–C4": 1.47, "C4–H5": 1.1}, "bader_charge_e": -2.54, "bader_charges_e": {"C1": -1.42, "C2": -0.02, "H3": 0.03, "C4": -1.19, "H5": 0.05}, "work_function_eV": {"the_layer_alone": 4.51, "with_it": 4.49}, "wavenumbers_cm-1": "229 312 422 447 490 605 768 836 860 998 1153 1243 1437 2976 3016", "structure_Å": "C1 0.00 0.00 2.49; C2 -1.01 0.31 3.37; H3 -1.31 -0.43 4.13; C4 -1.90 1.47 3.20; H5 -2.47 1.79 4.09; Si(l) 0.36 -1.69 1.79; Si(l) 0.32 1.18 1.06; Si(l) -3.07 0.79 1.71; Si(l) -1.33 2.71 1.89"}, "doubts": ["Some of these results are doubtful; see the notes after them."], "notes_on_the_results": {"doubts": ["CHCHC* moves distant atoms of the slab or the layer by up to 1.19 Å, so its energy may include a change of the face itself.", "The layer itself may not last. In rev-vdW-DF2 a structure of it in which a copy rose out of contact with the slab lay 0.44 eV lower, and was set aside."]}, "run_times": ["a search for a fragment's layers with the learned potential PET-MAD (120 atoms): 4,148 s on 16 vCPUs (AMD EPYC).", "anneals by molecular dynamics, and relaxations with a learned potential, and not DFT (115 atoms): 154 s on one shared H100.", "relaxations with a learned potential, and not DFT, 2 runs (115 to 120 atoms): 2 to 19 s each on one shared H100.", "rev-vdW-DF2 relaxation of a slab in our DFT code, 10 runs (115 to 120 atoms): 157 to 339 s each on 16 vCPUs (AMD EPYC, Intel Xeon).", "rev-vdW-DF2 single point on a slab in our DFT code, with a search for lower electronic states, 4 runs (115 to 120 atoms): 35 to 1,023 s each on 16 vCPUs (AMD EPYC).", "a search for a fragment's poses with the learned potential PET-MAD (120 atoms): 933 s on 16 vCPUs (AMD EPYC).", "r²SCAN+rVV10 single point on a slab in our DFT code, with a search for lower electronic states, 2 runs (115 to 120 atoms): 249 to 1,779 s each on 16 vCPUs (AMD EPYC, Intel Xeon).", "optB88-vdW single point on a slab in our DFT code, with a search for lower electronic states, 2 runs (115 to 120 atoms): 83 to 142 s each on 16 vCPUs (Intel Xeon).", "RPBE single point on a slab in our DFT code, with a search for lower electronic states, 2 runs (115 to 120 atoms): 48 to 56 s each on 16 vCPUs (AMD EPYC).", "rev-vdW-DF2 force constants of an adsorbate by finite differences in our DFT code (120 atoms): 784 s on 16 vCPUs (AMD EPYC)."]}